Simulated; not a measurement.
{"formula": "Y2CoPdGe4", "space_group": "Amm2", "property": "relaxed structure and formation energy", "method": {"name": "r²SCAN", "program": "dft", "known_error": "On alloys and other crystals with few anions or none in our tests, it missed measured formation enthalpies by 0.05 eV per atom and volumes by 1.5% on average. Its competing phases and elements may have used any of our builds. Put on one zero, their energies agreed within 0.13 meV per atom in nine of ten, but about one magnetic run in fifty ended in another state."}, "notes": ["A learned potential took the relaxation's first steps, and DFT finished it. No distortion of lower symmetry was looked for, except any that an order of spins or orbitals brings, so the crystal may be unstable against one.", "The hull is built from a list of measured and predicted phases of these elements, in the same method. Most of those were relaxed by a learned potential and then loosely by DFT, which in a few left the potential's cell as it was.", "In our tests the cohesive energies of 22 transition metals missed by 0.4 eV per atom on average, and a compound carries its elements' errors in proportion.", "The states at the Fermi level are averaged over about 0.1 eV.", "A label such as Y1 counts that element's sites, in the structure's order.", "Our list of phases has no other structure of this formula, so none was compared.", "r²SCAN puts the magnetic metals Cr, Fe and Co too low in energy beside many of their compounds, so one that has been made can seem unstable, most of all where that element is among its competing phases. In our tests, the formation energies of CoSb, Co₂P, Zr₂Co, HfCo₂, FeGe, FeSi and Cr₃Si lay about 0.1 to 0.2 eV per atom above measured ones, but those of Pt's alloys with Cr or Fe (CrPt₃, FePt, FePt₃ and Fe₃Pt) lay about as far below.", "This is the lowest state found from eight collinear starts."], "values": {"formation_energy_eV_per_atom": -0.686, "energy_above_hull_meV_per_atom": 30, "cohesive_energy_eV_per_atom": 4.76, "band_gap_eV": 0.0, "states_at_fermi_level_per_eV_per_atom": 0.38, "unenhanced_sommerfeld_coefficient_mJ_per_K2_per_mol_of_atoms": 0.89, "density_g_per_cm3": 7.12, "volume_Å3_per_atom": 18.46, "magnetic_order": "none", "dimensions_of_bonding": 3, "is_polar": true, "nearest_neighbours_Å": {"Co–Ge": 2.26, "Pd–Ge": 2.4, "Y–Ge": 3.05, "Y–Pd": 3.19}, "neighbours": {"Y1": "4 Pd at 3.19 Å and 10 Ge at 3.21 to 3.33 Å", "Y2": "10 Ge (2 at 3.05, 2 at 3.13 and 6 at 3.14 Å) and 4 Co at 3.22 Å", "Co": "5 Ge (1 at 2.26, 2 at 2.33 and 2 at 2.35 Å) and 4 Y at 3.22 Å", "Pd": "5 Ge (1 at 2.40, 2 at 2.50 and 2 at 2.51 Å) and 4 Y at 3.19 Å", "Ge1 and Ge4": "2 Co at 2.33 to 2.35 Å, 2 Pd at 2.50 to 2.51 Å, 4 Ge at 2.97 Å and 4 Y at 3.05 to 3.33 Å", "Ge2": "1 Co at 2.26 Å, 2 Ge at 2.50 Å and 6 Y (4 at 3.14 and 2 at 3.29 Å)", "Ge3": "1 Pd at 2.40 Å, 2 Ge at 2.50 Å and 6 Y (2 at 3.13 and 4 at 3.21 Å)"}, "shortest_distances_of_other_pairs_Å": {"Co–Pd": 3.82}, "lowest_mixture_of_other_formulas": [{"formula": "Y2PdGe6", "space_group": "Cmce", "share_of_atoms": 0.375, "formation_energy_eV_per_atom": -0.611, "structure_is_by_analogy": true}, {"formula": "YCo2Ge2", "space_group": "I4/mmm", "share_of_atoms": 0.312, "formation_energy_eV_per_atom": -0.557, "structure_is_from": "the Materials Project"}, {"formula": "Y5Pd4Ge6", "space_group": "Immm", "share_of_atoms": 0.312, "formation_energy_eV_per_atom": -1.002, "structure_is_by_analogy": true}], "energy_above_that_mixture_meV_per_atom": 30}, "structure": {"cell": {"a": 4.249, "b": 4.144, "c": 16.777}, "sites": [["Y", "2a", 0, 0, 0], ["Y", "2b", 0.5, 0, 0.2137], ["Co", "2a", 0, 0, 0.7874], ["Pd", "2b", 0.5, 0, 0.4307], ["Ge", "2a", 0, 0, 0.3511], ["Ge", "2a", 0, 0, 0.6525], ["Ge", "2b", 0.5, 0, 0.5737], ["Ge", "2b", 0.5, 0, 0.847]], "relaxed_in": "r²SCAN", "before_relaxation": {"source": "a calculated one from the Open Quantum Materials Database", "space_group": "Amm2", "cell": {"a": 4.292, "b": 4.159, "c": 16.875}, "sites": [["Y", "2a", 0, 0, 0], ["Y", "2b", 0.5, 0, 0.2142], ["Co", "2a", 0, 0, 0.7872], ["Pd", "2b", 0.5, 0, 0.4309], ["Ge", "2a", 0, 0, 0.3508], ["Ge", "2a", 0, 0, 0.652], ["Ge", "2b", 0.5, 0, 0.5741], ["Ge", "2b", 0.5, 0, 0.8467]]}}, "notes_on_the_results": {"notes": ["The formation energy is relative to hcp Y (ferromagnetic in r²SCAN, unlike the real metal; the moments lower that metal by about 40 meV per Y atom), ferromagnetic fcc Co (lower in r²SCAN than its usual form), fcc Pd (ferromagnetic in r²SCAN, unlike the real metal; the moments lower that metal by about 10 meV per Pd atom) and diamond Ge."]}, "run_times": {"relaxation_and_ground_state": ["The learned potential PET-OMat, first guess at the structure, which DFT may not use (8 atoms): 13 s on 4 vCPUs (AMD EPYC).", "r²SCAN single point, 9 runs (8 atoms): from 13 s (216 k-points, light settings) to 31 s (576 k-points) on 4 vCPUs (AMD EPYC), summing to 3.3 min.", "r²SCAN single point, 7 runs (16 atoms, spin-polarised): from 17 s (140 k-points, light settings) to 2.5 min (288 k-points) on 16 vCPUs (AMD EPYC), summing to 6.9 min.", "r²SCAN relaxation, 3 runs: from 14 s (8 atoms, 280 k-points, 5 steps) to 52 s (16 atoms, 288 k-points, 4 steps) on 16 vCPUs (AMD EPYC), summing to 84 s.", "r²SCAN single point with band energies (8 atoms, 320 k-points, bands at 281 k-points): 12 s on 16 vCPUs (AMD EPYC).", "Together these used 2.5 vCPU-hours."]}}